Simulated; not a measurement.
{"material": "amorphous Ti₈₆La₁₄ oxide", "nominal_atomic_percent": {"La": 4.78, "O": 65.87, "Ti": 29.35}, "how_its_cells_were_made": "The learned potential PET-MAD-S 1.6 cooled 6 melts of about 99 atoms (starting temperature 2800 to 3200 K) at 62 to 71 K/ps, with its pressure corrected to DFT's, to 45% of their starting temperature, and then to 300 K in a few ps. VASP, in r²SCAN+rVV10 without spin, then relaxed each glass's atoms and volume at 0 K. Springs kept the hot anions from pairing. So fast a quench leaves more disorder than a real glass has, and the composition may really crystallise or unmix.", "cell": "Number 6 of 6. One cell's values scatter about the glass's.", "atoms_in_the_cell": {"La": 4, "O": 64, "Ti": 29}, "structure": {"method": "A learned potential's quench, last relaxed in r²SCAN+rVV10 by our DFT code.", "cubic_cell_side_angstrom": 10.456, "positions_angstrom": {"La": [[6.38, 0.11, 5.75], [0.51, 0.01, 3.0], [1.31, 3.93, 3.92], [3.84, 7.65, 9.81]], "O": [[7.79, 1.92, 6.85], [4.16, 10.03, 6.05], [7.9, 7.01, 9.32], [2.95, 3.03, 1.18], [2.84, 8.91, 7.62], [8.91, 4.7, 9.99], [4.46, 0.26, 3.39], [5.05, 1.63, 0.61], [1.3, 8.29, 2.41], [1.86, 6.54, 0.83], [5.15, 0.89, 8.03], [2.04, 9.86, 4.78], [5.58, 6.3, 8.57], [7.58, 6.56, 4.5], [9.39, 7.02, 1.63], [9.83, 2.49, 8.78], [4.97, 2.0, 5.3], [2.59, 1.63, 6.61], [0.08, 9.68, 0.72], [7.88, 9.27, 7.36], [5.97, 9.81, 1.27], [3.44, 4.23, 5.18], [0.15, 9.49, 7.61], [9.65, 8.21, 4.48], [3.87, 6.69, 6.05], [6.97, 7.15, 1.78], [3.95, 7.97, 4.07], [8.21, 4.65, 2.38], [7.38, 0.56, 9.99], [3.94, 5.15, 0.05], [1.47, 4.27, 6.9], [5.3, 5.59, 3.41], [2.63, 0.2, 1.52], [9.79, 5.06, 4.98], [4.05, 4.09, 8.02], [6.24, 4.88, 0.65], [1.47, 6.32, 4.05], [4.94, 3.14, 2.88], [8.37, 4.67, 7.3], [6.41, 8.68, 3.87], [5.76, 8.93, 9.1], [1.86, 1.16, 8.82], [2.34, 1.82, 3.64], [2.38, 6.42, 8.27], [4.04, 7.86, 1.67], [3.64, 10.22, 9.7], [9.0, 0.13, 5.25], [0.51, 4.15, 1.5], [8.65, 2.19, 1.1], [0.08, 2.28, 6.29], [8.52, 9.59, 2.35], [9.59, 7.08, 6.97], [1.33, 3.78, 9.54], [0.68, 1.57, 0.69], [7.68, 3.32, 4.68], [0.05, 6.92, 9.43], [1.66, 8.67, 9.79], [6.05, 7.93, 6.36], [6.0, 5.07, 5.79], [6.54, 3.3, 9.02], [2.97, 5.15, 2.43], [9.8, 2.26, 3.63], [1.38, 7.62, 6.17], [7.13, 1.38, 2.93]], "Ti": [[5.58, 0.4, 9.78], [1.71, 0.09, 10.4], [0.4, 7.86, 0.77], [0.07, 6.76, 5.13], [2.61, 7.03, 2.61], [3.08, 5.21, 7.01], [2.09, 4.6, 0.56], [5.3, 4.66, 9.26], [7.92, 5.0, 5.41], [5.01, 9.12, 2.71], [7.55, 0.38, 1.4], [1.12, 7.88, 8.11], [1.16, 2.68, 7.82], [10.22, 2.97, 0.2], [3.39, 0.29, 7.87], [3.24, 0.97, 4.99], [8.23, 2.83, 2.77], [8.07, 7.87, 2.97], [9.09, 1.93, 5.43], [3.81, 1.66, 1.94], [5.07, 3.74, 4.74], [4.79, 4.72, 1.93], [7.92, 5.71, 0.98], [8.1, 3.04, 8.23], [9.39, 9.06, 6.45], [6.7, 7.88, 8.11], [3.0, 8.49, 5.71], [5.51, 6.88, 4.95], [9.15, 6.0, 8.63]]}}, "density": {"method": "The volume that VASP's r²SCAN+rVV10 gave after the learned potential's quench.", "known_error": "It was 4% from the measured density (root mean square) in 45 oxide glasses and dense films.", "g_per_cm3": 4.31}, "thermal_conductivity": {"method": "Calculated by the harmonic theory of Allen and Feldman, in r²SCAN+rVV10 without spin, by our plane-wave PAW DFT code. That relaxed the cell's atoms again at its volume, to 0.003 eV/Å, and found its force constants by perturbation theory, at 500 eV and Γ. They were interpolated to 4×4×4 wavevectors, with the long-ranged forces of the Born charges. A mode's diffusivity sums its couplings to the others by the heat flux, and we gave that sum's delta function a Gaussian's standard deviation of 1.2 meV, which is four spacings of the lower half of the modes. The modes have Bose–Einstein statistics, and the structure is frozen at every temperature. Anharmonicity, the long free paths of sound waves, any electrons' heat and a film's interfaces are left out.", "known_error": "It usually reads low, and it failed its check on films. For about 55 bulk oxide glasses at room temperature, it gave a median 0.8 of the measured value, and 0.65 to 1.1 for eight in ten. About a quarter of those were measured as diffusivities, which we multiplied by our own heat capacities. For 19 oxide and nitride films the median was 0.8 too, but that range was 0.5 to 1.6, and it predicted the changes between one laboratory's films no better than assuming none. In–Zn and In–Ga–Zn oxides read 0.45 to 0.75, and no oxide of Hf or Zr could be checked. Other temperatures are nearly unchecked, and the cold values can be much lower still, as Si₃N₄'s was at 100 K.", "at_300_k_w_per_m_k": 1.08, "along_x_y_and_z_at_300_k_w_per_m_k": [1.06, 1.05, 1.12], "by_temperature_w_per_m_k": {"100 K": 0.482, "150 K": 0.708, "200 K": 0.873, "250 K": 0.991, "300 K": 1.08, "400 K": 1.18, "500 K": 1.24, "600 K": 1.28}}, "dielectric_response": {"method": "Perturbation theory in r²SCAN+rVV10 by our DFT code, on a shifted 2×2×2 mesh, with the ions' part from the harmonic modes at Γ. One soft mode can dominate that part in a cell.", "known_error": "These weren't themselves checked against measurements. In 356 oxide cells both constants were a median 2% above those of a method in VASP, whose static constant erred by about 25% against measured oxides. That one was 1.6 to 1.8 times too high for five of nine films with much La or Zr, and only 0.4 to 0.6 of the four highest measured constants, those of Nb₂O₅, SrTa₂O₆, LaLuO₃ and a bismuth borate.", "electronic_dielectric_constant": 5.33, "static_dielectric_constant": 28.2, "mean_born_charges_e": {"La": 4.53, "O": -2.61, "Ti": 5.13}}, "run_times": ["r²SCAN+rVV10 relaxation, perturbation theory with a field and Allen–Feldman sums in our DFT code (97 atoms): 508 s on 16 vCPUs (AMD EPYC)."]}